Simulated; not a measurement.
{"formula": "Ti8GaSb2", "space_group": "C2/m", "property": "altermagnetism and spin splitting", "method": {"name": "r²SCAN", "program": "dft", "known_error": "Its classing of a given order agreed with a second analysis for all 137 antiferromagnets in our tests, so it is as sure as the calculated order and structure."}, "notes": ["The values leave out spin–orbit coupling.", "The remaining notes are on the crystal's structure and ground state.", "r²SCAN can give a metal moments that are too large, or that the real one lacks, and can choose the wrong order."], "caution": "The crystal's structure or ground state is in some doubt; see the notes after the results.", "values": {"is_altermagnet": false, "largest_spin_moment_within_a_sphere_μB": 0.86}, "structure": {"cell": {"a": 15.521, "b": 3.881, "c": 6.992, "beta": 110.74}, "sites": [["Ti", "4i", 0.0786, 0, 0.4445], ["Ti", "4i", 0.1737, 0, 0.9227], ["Ti", "4i", 0.3593, 0, 0.7938], ["Ti", "4i", 0.4589, 0, 0.2405], ["Ga", "2a", 0, 0, 0], ["Sb", "4i", 0.2926, 0, 0.3372]], "relaxed_in": "r²SCAN", "starting_structure": "a calculated one from the Alexandria database"}, "ground_state": {"method": "r²SCAN", "program": "dft", "energy_above_hull_meV_per_atom": 77, "magnetic_order": "antiferromagnetic"}, "notes_on_the_results": {"notes": ["In the calculated order, spins are opposed in all of the Ti3–Ti4 pairs at 2.92 Å and in all at 2.95 Å. An element's sites are numbered as they come in the structure. The real crystal's pattern can be another.", "It isn't an altermagnet, since a translation takes one spin's atoms to the other's, which makes the two spins' bands the same at every k-point. None of the orders that were searched is one.", "The remaining notes are on the crystal's structure and ground state.", "In its magnetic order, a distortion strains the crystal by up to 0.3% and shifts atoms by up to 0.01 Å, which is averaged out in the structure that is given."]}}